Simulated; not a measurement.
{"material": "KTa₀.₂₅Nb₀.₇₅O₃/Ca₀.₅Pb₀.₅Zr₀.₅Sn₀.₅O₃ on Ca₀.₅Pb₀.₅Zr₀.₅Sn₀.₅O₃(001)", "family": "junctions of perovskite oxides", "design": {"substrate": "Ca0.5Pb0.5Zr0.5Sn0.5O3", "face": "001", "first": "KTa0.25Nb0.75O3", "second": "Ca0.5Pb0.5Zr0.5Sn0.5O3"}, "junction": "KTa₀.₂₅Nb₀.₇₅O₃/Ca₀.₅Pb₀.₅Zr₀.₅Sn₀.₅O₃ on Ca₀.₅Pb₀.₅Zr₀.₅Sn₀.₅O₃(001)", "structure": "perovskite", "substrate": "Ca₀.₅Pb₀.₅Zr₀.₅Sn₀.₅O₃", "face": "(001)", "method": {"program": "dft", "version": "0.2.0 for most permittivities and relaxations of superlattices", "settings": "PAW at 520 eV. Each layer is relaxed in r²SCAN as a strained bulk crystal. Its band edges are those of a dielectric-dependent hybrid, which is PBE0 with its share of exact exchange set once to the inverse of the layer's electronic permittivity in r²SCAN. r²SCAN adds the shifts from a finer k-mesh and from spin–orbit coupling. The potentials at the atoms of an r²SCAN superlattice line up the two layers, whose middles are held while the interfaces relax, and the barriers are the mean of its two interfaces'."}, "check_against_measurements": {"summary": "The barrier for holes was compared with five measured junctions (Schafranek et al., 2011; Treske et al., 2015; Baniecki et al., 2017; Kim et al., 2019; Hoffmann et al., 2026), which are too few for a verdict. Two of the five are photoemission values that their authors think 0.3 and 0.4 eV too small, and two more junctions were left out since laboratories disagree. Its mean error was 0.58 eV in a value, more than the measured values' mean size of 0.34 eV, and 0.43 eV in a change between two junctions, which beats predicting no change (0.73 eV) only through one of the five. Two barriers calculated as 1.1 eV were measured as 0.16 and 0.30 eV, and one calculated as −0.54 eV as 0.15 eV. HSE06, which hadn't been chosen beforehand, did better on the same five, with 0.37 eV in a value and 0.16 eV in a change. The barrier for electrons did worse than predicting no change, with a mean error of 1.2 eV on six junctions, whose values were derived from valence offsets and gaps, or from tunnelling fits that their authors call underestimates (Kim et al., 2017 and 2019; Cho et al., 2021). Alloys and the gaps are unchecked.", "properties": {"barrier for holes": {"bar": "missed, with too few cases, an error in a change of 0.43 eV, against a bar of 0.35 and 0.73 for predicting no change, and an error in a value of 0.58 eV, against a bar of 0.17", "least_change_taken_as_resolved": "0.75 eV"}}, "failed": {"barrier for electrons": "an error in a change of 0.83 eV, against a bar of 0.13 and 0.27 for predicting no change"}}, "warnings": "An alloy is one small ordered cell, the interfaces are undoped, and the atoms don't vibrate. Whether a layer could be grown, or would relax its strain, separate or take another structure, is untested. Each bulk layer keeps a centre of inversion, so a ferroelectric is calculated unpolarised. The superlattice's free planes can polarise. In five junctions with a titanate, barring their moves in the plane changed the r²SCAN line-up by up to 0.05 eV. Relaxed in the DFT code's r²SCAN, eleven alloys' lattice constants lay from 0.1% below to 0.8% above the interpolated ones, so an alloy's strains can be out by that much. Two B cations in equal amounts are in rock-salt order, whose gap may be far from a random alloy's. The layers share an AO plane at one interface and a BO₂ plane at the other, and the barriers are the mean of the two. Those planes leave no charge even where the cations' valences differ, so any electron gas is left out.", "definitions": "The barrier for electrons is the second layer's conduction edge less the first's, and that for holes is the first's valence edge less the second's. Of the four methods, the last is the result, and the only one that the check against measurements speaks of. The substrate only sets the lattice in the plane. Strain is positive under tension, against a lattice that in an alloy is interpolated linearly between calculated ones.", "barriers_from_the_first_layer_into_the_second_eV": {"r²SCAN": {"electrons": 2.187, "holes": -0.612}, "HSE06": {"electrons": 2.267, "holes": -0.831}, "dielectric-dependent hybrid": {"electrons": 2.304, "holes": -0.631}, "that hybrid with spin–orbit coupling": {"electrons": 2.134, "holes": -0.638}}, "calculated_alignment": "staggered (type II)", "layers": [{"material": "KTa₀.₂₅Nb₀.₇₅O₃", "is_an_ordered_model_of_an_alloy": true, "strains_along_the_cell_vectors_in_the_plane_percent": [1.2, 1.2], "principal_strains_in_the_plane_percent": [1.2, 1.2], "strain_along_the_growth_percent": -0.43, "mean_bonds_A": {"Ta–O": 2.008, "Nb–O": 2.011}, "mean_B_O_B_angles_degrees": {"in the plane": 180.0, "across the plane": 180.0}, "electronic_permittivity_r2scan": 5.58, "share_of_exact_exchange": 0.179, "orbitals_of_the_edges_r2scan": {"valence": {"O 2p": 1.0}, "conduction": {"Ta 5d": 0.017, "Nb 4d": 0.983}}, "gap_eV": {"r²SCAN": 1.919, "HSE06": 2.798, "dielectric-dependent hybrid": 2.947, "that hybrid with spin–orbit coupling": 2.927}, "structure_before_relaxing_A": {"symbols": ["O", "O", "O", "O", "O", "O", "O", "O", "O", "O", "O", "O", "Ta", "Nb", "Nb", "Nb", "K", "K", "K", "K"], "cell": [[5.717, 0.0, 0.0], [0.0, 5.717, 0.0], [0.0, 0.0, 7.931849]], "positions": [[1.286325, 1.572175, -0.198294], [4.144825, 1.286325, 0.198294], [1.572175, 4.430675, -0.198294], [4.430675, 4.144825, 0.198294], [0.285854, 0.0, 1.982962], [2.572646, 2.8585, 1.982962], [1.286325, 1.572175, 4.164218], [4.144825, 1.286325, 3.767631], [1.572175, 4.430675, 4.164218], [4.430675, 4.144825, 3.767631], [-0.285854, 0.0, 5.948887], [3.144354, 2.8585, 5.948887], [0.0, 0.0, 0.0], [2.8585, 2.8585, 0.0], [0.0, 0.0, 3.965925], [2.8585, 2.8585, 3.965925], [2.8585, 0.0, 1.982962], [0.0, 2.8585, 1.982962], [2.8585, 0.0, 5.948887], [0.0, 2.8585, 5.948887]]}, "structure_after_relaxing_A": {"symbols": ["O", "O", "O", "O", "O", "O", "O", "O", "O", "O", "O", "O", "Ta", "Nb", "Nb", "Nb", "K", "K", "K", "K"], "cell": [[5.717, 0.0, 0.0], [0.0, 5.717, 0.0], [-1e-06, -2.3e-05, 7.954636]], "positions": [[1.426928, 1.426905, 7.954629], [4.290072, 1.426928, 4e-06], [1.426927, 4.290049, 7.954632], [4.290071, 4.290072, 6e-06], [2e-06, -1.1e-05, 1.988512], [2.858495, 2.858493, 1.987321], [1.429634, 1.429625, 3.977321], [4.287382, 1.429607, 3.977315], [1.429617, 4.28737, 3.977321], [4.287365, 4.287352, 3.977314], [5.716997, -1.2e-05, 5.966123], [2.858504, 2.858484, 5.967315], [-0.0, -0.0, 0.0], [2.8585, 2.8585, 0.0], [-0.0, -1.1e-05, 3.977318], [2.8585, 2.858489, 3.977318], [2.858502, -1.4e-05, 1.991885], [-2e-06, 2.858484, 1.991882], [2.858497, -9e-06, 5.96275], [1e-06, 2.858493, 5.962754]]}}, {"material": "Ca₀.₅Pb₀.₅Zr₀.₅Sn₀.₅O₃", "is_an_ordered_model_of_an_alloy": true, "strains_along_the_cell_vectors_in_the_plane_percent": [0.0, 0.0], "principal_strains_in_the_plane_percent": [0.0, 0.0], "strain_along_the_growth_percent": 0.09, "mean_bonds_A": {"Zr–O": 2.096, "Sn–O": 2.067}, "mean_B_O_B_angles_degrees": {"in the plane": 153.0, "across the plane": 152.0}, "electronic_permittivity_r2scan": 4.79, "share_of_exact_exchange": 0.209, "orbitals_of_the_edges_r2scan": {"valence": {"O 2p": 0.733, "Pb 6s": 0.256}, "conduction": {"O 2s": 0.149, "O 2p": 0.101, "Zr 5s": 0.014, "Zr 4d": 0.37, "Sn 5s": 0.237, "Pb 6p": 0.125}}, "gap_eV": {"r²SCAN": 3.494, "HSE06": 4.234, "dielectric-dependent hybrid": 4.62, "that hybrid with spin–orbit coupling": 4.423}, "structure_before_relaxing_A": {"symbols": ["O", "O", "O", "O", "O", "O", "O", "O", "O", "O", "O", "O", "Zr", "Sn", "Sn", "Zr", "Ca", "Pb", "Ca", "Pb"], "cell": [[5.717, 0.0, 0.0], [0.0, 5.717, 0.0], [0.0, 0.0, 8.085]], "positions": [[1.286325, 1.572175, -0.202126], [4.144825, 1.286325, 0.202126], [1.572175, 4.430675, -0.202126], [4.430675, 4.144825, 0.202126], [0.285848, 0.0, 2.02125], [2.572652, 2.8585, 2.02125], [1.286325, 1.572175, 4.244626], [4.144825, 1.286325, 3.840374], [1.572175, 4.430675, 4.244626], [4.430675, 4.144825, 3.840374], [-0.285848, 0.0, 6.06375], [3.144348, 2.8585, 6.06375], [0.0, 0.0, 0.0], [2.8585, 2.8585, 0.0], [0.0, 0.0, 4.0425], [2.8585, 2.8585, 4.0425], [2.8585, 0.0, 2.02125], [0.0, 2.8585, 2.02125], [2.8585, 0.0, 6.06375], [0.0, 2.8585, 6.06375]]}, "structure_after_relaxing_A": {"symbols": ["O", "O", "O", "O", "O", "O", "O", "O", "O", "O", "O", "O", "Zr", "Sn", "Sn", "Zr", "Ca", "Pb", "Ca", "Pb"], "cell": [[5.717, 0.0, 0.0], [0.0, 5.717, 0.0], [-0.012657, -0.018819, 8.092209]], "positions": [[1.236912, 1.609988, 7.751239], [4.00875, 1.176834, 0.385032], [1.695593, 4.521346, 7.707176], [4.467431, 4.088193, 0.34097], [0.532571, 0.00274, 2.038191], [2.440961, 3.078682, 2.008596], [1.213197, 1.603312, 4.37223], [4.035331, 1.158214, 3.642281], [1.669012, 4.539966, 4.449928], [4.491146, 4.094869, 3.719978], [5.171772, -0.021559, 6.054017], [3.263382, 2.619499, 6.083613], [-0.0, 0.0, -0.0], [2.8585, 2.8585, -0.0], [-0.006329, -0.00941, 4.046104], [2.852171, 2.84909, 4.046104], [2.901187, -0.222505, 2.007288], [-0.061655, 2.727219, 2.031093], [2.803156, 0.203686, 6.084921], [0.048998, 2.970961, 6.061116]]}}], "superlattice": {"thicknesses_A": {"Ca₀.₅Pb₀.₅Zr₀.₅Sn₀.₅O₃": 22.3, "KTa₀.₂₅Nb₀.₇₅O₃": 25.9}, "atoms_held": [1, 3, 6, 8, 11, 14, 17, 20, 23, 26, 29, 31, 34, 36, 39, 42, 45, 48, 51, 53, 56, 59, 63, 66, 70, 73, 76, 79, 82, 85, 89, 92, 95, 98, 102, 105, 108, 111, 115, 118], "structure_before_relaxing_A": {"symbols": ["O", "O", "O", "O", "O", "O", "O", "O", "O", "O", "O", "O", "O", "O", "O", "O", "O", "O", "O", "O", "O", "O", "O", "O", "O", "O", "O", "O", "O", "O", "O", "O", "O", "Zr", "Zr", "Zr", "Sn", "Sn", "Sn", "Sn", "Sn", "Zr", "Zr", "Zr", "Ca", "Ca", "Ca", "Pb", "Pb", "Pb", "Ca", "Ca", "Pb", "Pb", "Pb", "O", "O", "O", "O", "O", "O", "O", "O", "O", "O", "O", "O", "O", "O", "O", "O", "O", "O", "O", "O", "O", "O", "O", "O", "O", "O", "O", "O", "O", "O", "O", "O", "O", "O", "O", "O", "O", "O", "O", "Ta", "Ta", "Ta", "Nb", "Nb", "Nb", "Nb", "Nb", "Nb", "Nb", "Nb", "Nb", "Nb", "K", "K", "K", "K", "K", "K", "K", "K", "K", "K", "K", "K", "K"], "cell": [[5.717, 0.0, 0.0], [0.0, 5.717, 0.0], [-0.03481, -0.051827, 48.106142]], "positions": [[1.214759, 1.57698, 47.765172], [1.236912, 1.609988, 7.751239], [1.224255, 1.591169, 15.843448], [3.996093, 1.158015, 8.477241], [3.983436, 1.139196, 16.56945], [1.67344, 4.488338, 47.721109], [1.695593, 4.521346, 7.707176], [1.682936, 4.502527, 15.799385], [4.454774, 4.069374, 8.433179], [4.442117, 4.050555, 16.525388], [0.532571, 0.00274, 2.038191], [0.519914, 5.700921, 10.1304], [0.507257, 5.682102, 18.222609], [2.440961, 3.078682, 2.008596], [2.428304, 3.059863, 10.100805], [2.415647, 3.041044, 18.193014], [1.213197, 1.603312, 4.37223], [1.20054, 1.584493, 12.464439], [1.187883, 1.565674, 20.556648], [4.035331, 1.158214, 3.642281], [4.022674, 1.139395, 11.73449], [4.010017, 1.120576, 19.826699], [1.669012, 4.539966, 4.449928], [1.656355, 4.521147, 12.542137], [1.643698, 4.502328, 20.634346], [4.491146, 4.094869, 3.719978], [4.478489, 4.07605, 11.812187], [4.465832, 4.057231, 19.904396], [5.171772, 5.695441, 6.054017], [5.159115, 5.676622, 14.146226], [3.263382, 2.619499, 6.083613], [3.250725, 2.60068, 14.175822], [3.238068, 2.581861, 22.268031], [0.0, 0.0, 0.0], [5.704343, 5.698181, 8.092209], [5.691686, 5.679362, 16.184418], [2.845843, 2.839681, 8.092209], [2.833186, 2.820862, 16.184418], [5.710671, 5.70759, 4.046104], [5.698014, 5.688771, 12.138313], [5.685357, 5.669952, 20.230522], [2.852171, 2.84909, 4.046104], [2.839514, 2.830271, 12.138313], [2.826857, 2.811452, 20.230522], [2.901187, 5.494495, 2.007288], [2.88853, 5.475676, 10.099497], [2.875873, 5.456857, 18.191706], [5.655345, 2.727219, 2.031093], [5.642688, 2.7084, 10.123302], [5.630031, 2.689581, 18.215511], [2.803156, 0.203686, 6.084921], [2.790499, 0.184867, 14.17713], [0.048998, 2.970961, 6.061116], [0.036341, 2.952142, 14.153325], [0.023684, 2.933323, 22.245534], [1.392122, 1.37517, 24.242227], [1.392121, 1.375147, 32.196863], [1.39212, 1.375124, 40.151499], [4.255265, 1.37517, 24.242238], [4.255264, 1.375147, 32.196874], [4.255263, 1.375124, 40.15151], [4.290072, 1.426928, 4e-06], [1.392121, 4.238314, 24.24223], [1.39212, 4.238291, 32.196866], [1.392119, 4.238268, 40.151502], [4.255264, 4.238314, 24.24224], [4.255263, 4.238291, 32.196876], [4.255262, 4.238268, 40.151512], [4.290071, 4.290072, 6e-06], [5.682195, 5.665231, 26.230746], [5.682194, 5.665208, 34.185382], [5.682193, 5.665185, 42.140018], [2.823688, 2.806735, 26.229555], [2.823687, 2.806712, 34.184191], [2.823686, 2.806689, 42.138827], [1.394827, 1.377867, 28.219555], [1.394826, 1.377844, 36.174191], [1.394825, 1.377821, 44.128827], [4.252575, 1.377849, 28.219549], [4.252574, 1.377826, 36.174185], [4.252573, 1.377803, 44.128821], [1.39481, 4.235612, 28.219555], [1.394809, 4.235589, 36.174191], [1.394808, 4.235566, 44.128827], [4.252558, 4.235594, 28.219548], [4.252557, 4.235571, 36.174184], [4.252556, 4.235548, 44.12882], [5.682191, 5.665253, 22.253721], [5.68219, 5.66523, 30.208357], [5.682189, 5.665207, 38.162993], [5.682188, 5.665184, 46.117629], [2.823697, 2.806726, 30.209549], [2.823696, 2.806703, 38.164185], [2.823695, 2.80668, 46.118821], [5.682193, 5.665242, 24.242234], [5.682192, 5.665219, 32.19687], [5.682191, 5.665196, 40.151506], [2.823693, 2.806742, 24.242234], [2.823692, 2.806719, 32.19687], [2.823691, 2.806696, 40.151506], [2.8585, 2.8585, 0.0], [5.682193, 5.665231, 28.219552], [5.682192, 5.665208, 36.174188], [5.682191, 5.665185, 44.128824], [2.823693, 2.806731, 28.219552], [2.823692, 2.806708, 36.174188], [2.823691, 2.806685, 44.128824], [2.823695, 5.665228, 26.234119], [2.823694, 5.665205, 34.188755], [2.823693, 5.665182, 42.143391], [5.682191, 2.806726, 26.234116], [5.68219, 2.806703, 34.188752], [5.682189, 2.80668, 42.143388], [2.823691, 5.665256, 22.250348], [2.82369, 5.665233, 30.204984], [2.823689, 5.66521, 38.15962], [2.823688, 5.665187, 46.114256], [5.682194, 2.806735, 30.204988], [5.682193, 2.806712, 38.159624], [5.682192, 2.806689, 46.11426]]}, "structure_after_relaxing_A": {"symbols": ["O", "O", "O", "O", "O", "O", "O", "O", "O", "O", "O", "O", "O", "O", "O", "O", "O", "O", "O", "O", "O", "O", "O", "O", "O", "O", "O", "O", "O", "O", "O", "O", "O", "Zr", "Zr", "Zr", "Sn", "Sn", "Sn", "Sn", "Sn", "Zr", "Zr", "Zr", "Ca", "Ca", "Ca", "Pb", "Pb", "Pb", "Ca", "Ca", "Pb", "Pb", "Pb", "O", "O", "O", "O", "O", "O", "O", "O", "O", "O", "O", "O", "O", "O", "O", "O", "O", "O", "O", "O", "O", "O", "O", "O", "O", "O", "O", "O", "O", "O", "O", "O", "O", "O", "O", "O", "O", "O", "O", "Ta", "Ta", "Ta", "Nb", "Nb", "Nb", "Nb", "Nb", "Nb", "Nb", "Nb", "Nb", "Nb", "K", "K", "K", "K", "K", "K", "K", "K", "K", "K", "K", "K", "K"], "cell": [[5.717, 0.0, 0.0], [0.0, 5.717, 0.0], [-0.03481, -0.051827, 48.106142]], "positions": [[1.306283, 1.554562, 48.036219], [1.236912, 1.609988, 7.751239], [1.211675, 1.606391, 15.858198], [3.996093, 1.158015, 8.477241], [3.96487, 1.122435, 16.554295], [1.587332, 4.353335, 48.032613], [1.695593, 4.521346, 7.707176], [1.69205, 4.512242, 15.81117], [4.454774, 4.069374, 8.433179], [4.448557, 4.045084, 16.508155], [0.481121, 0.020828, 2.073438], [0.519914, 5.700921, 10.1304], [0.474081, 5.670855, 18.201993], [2.532515, 3.022506, 2.00631], [2.428304, 3.059863, 10.100805], [2.452208, 3.029369, 18.179392], [1.190577, 1.612915, 4.371822], [1.20054, 1.584493, 12.464439], [1.135314, 1.576455, 20.433613], [4.019618, 1.150784, 3.633595], [4.022674, 1.139395, 11.73449], [4.018819, 1.110503, 19.854204], [1.662583, 4.544855, 4.436986], [1.656355, 4.521147, 12.542137], [1.477505, 4.331499, 20.482903], [4.48766, 4.082997, 3.754692], [4.478489, 4.07605, 11.812187], [4.422738, 4.060617, 20.036911], [5.161533, 5.705002, 6.06382], [5.159115, 5.676622, 14.146226], [3.261305, 2.608663, 6.088549], [3.250725, 2.60068, 14.175822], [2.971444, 2.756824, 22.339846], [0.002028, -0.037429, 0.039658], [5.704343, 5.698181, 8.092209], [5.677617, 5.683733, 16.174786], [2.845843, 2.839681, 8.092209], [2.84202, 2.819414, 16.174762], [5.688993, 5.708161, 4.065895], [5.698014, 5.688771, 12.138313], [5.681877, 5.66946, 20.209408], [2.844322, 2.8492, 4.053952], [2.839514, 2.830271, 12.138313], [2.80823, 2.764298, 20.213305], [2.853066, 5.500371, 1.975381], [2.88853, 5.475676, 10.099497], [2.847412, 5.449157, 18.15757], [5.633911, 2.727321, 2.024883], [5.642688, 2.7084, 10.123302], [5.67521, 2.719214, 18.246637], [2.795166, 0.201148, 6.087071], [2.790499, 0.184867, 14.17713], [0.038624, 2.965925, 6.063188], [0.036341, 2.952142, 14.153325], [0.084667, 3.024995, 22.174146], [1.365132, 1.365679, 24.217968], [1.392121, 1.375147, 32.196863], [1.424678, 1.393557, 40.139085], [4.260069, 1.372433, 24.352014], [4.255264, 1.375147, 32.196874], [4.282387, 1.366776, 40.156844], [4.102947, 1.336949, 0.34216], [1.384438, 4.201903, 24.194089], [1.39212, 4.238291, 32.196866], [1.424656, 4.224805, 40.137877], [4.233318, 4.232098, 24.347613], [4.255263, 4.238291, 32.196876], [4.282322, 4.251202, 40.156383], [4.343968, 4.172125, 0.295489], [5.723834, 5.627964, 26.249448], [5.682194, 5.665208, 34.185382], [5.754578, 5.667874, 42.118487], [2.779355, 2.776114, 26.263055], [2.823687, 2.806712, 34.184191], [2.834184, 2.812699, 42.140277], [1.377126, 1.351645, 28.250264], [1.394826, 1.377844, 36.174191], [1.438332, 1.406775, 44.150524], [4.271577, 1.350481, 28.220394], [4.252574, 1.377826, 36.174185], [4.286815, 1.375381, 44.073688], [1.410705, 4.211863, 28.253587], [1.394809, 4.235589, 36.174191], [1.437359, 4.219515, 44.156551], [4.235126, 4.209947, 28.225447], [4.252557, 4.235571, 36.174184], [4.282092, 4.25694, 44.077816], [5.513618, 5.589349, 22.323016], [5.675099, 5.647414, 30.216457], [5.682189, 5.665207, 38.162993], [5.625867, 5.674807, 46.063977], [2.830254, 2.783779, 30.220215], [2.823696, 2.806703, 38.164185], [2.963821, 2.799747, 46.13238], [5.670071, 5.817588, 24.268918], [5.682192, 5.665219, 32.19687], [5.553931, 5.667009, 40.158505], [2.859596, 2.943088, 24.273922], [2.823692, 2.806719, 32.19687], [2.689073, 2.808768, 40.138673], [2.79235, 2.83347, -0.018777], [5.684845, 5.833361, 28.233823], [5.682192, 5.665208, 36.174188], [5.516819, 5.673621, 44.127111], [2.820839, 2.976684, 28.234423], [2.823692, 2.806708, 36.174188], [2.679719, 2.814161, 44.100332], [2.814517, 5.748515, 26.265945], [2.823694, 5.665205, 34.188755], [2.754866, 5.669971, 42.128275], [5.694062, 2.88855, 26.267765], [5.68219, 2.806703, 34.188752], [5.613035, 2.811984, 42.124188], [2.814836, 5.731282, 22.275309], [2.825262, 5.708164, 30.230875], [2.823689, 5.66521, 38.15962], [2.780379, 5.682108, 46.080124], [5.680502, 2.84793, 30.231026], [5.682193, 2.806712, 38.159624], [5.641933, 2.823345, 46.07993]]}}, "run_times": ["r²SCAN relaxation of a strained layer in the DFT code, 4 runs (20 atoms): 30 to 146 s each on 16 vCPUs (AMD EPYC, Intel Xeon).", "r²SCAN bands and permittivity of a strained layer in the DFT code, 2 runs (20 atoms): 56 to 177 s each on 16 vCPUs (Intel Xeon).", "r²SCAN, HSE06, dielectric-dependent hybrid and spin–orbit levels of a strained layer in the DFT code, 2 runs (20 atoms): 272 to 521 s each on 16 vCPUs (AMD EPYC, Intel Xeon).", "r²SCAN relaxation of the superlattice (120 atoms): 312 s on 16 vCPUs (Intel Xeon)."]}